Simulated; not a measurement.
{"formula": "BaCaCuGe3", "space_group": "Fmmm", "property": "relaxed structure and formation energy", "method": {"name": "r²SCAN", "program": "dft", "known_error": "On alloys and other crystals with few anions or none in our tests, it missed measured formation enthalpies by 0.05 eV per atom and volumes by 1.5% on average. Its competing phases and elements may have used any of our builds. Put on one zero, their energies agreed within 0.13 meV per atom in nine of ten, but about one magnetic run in fifty ended in another state."}, "notes": ["A learned potential took the relaxation's first steps, and DFT finished it. No distortion of lower symmetry was looked for, except any that an order of spins or orbitals brings, so the crystal may be unstable against one.", "The hull is built from a list of measured and predicted phases of these elements, in the same method. Most of those were relaxed by a learned potential and then loosely by DFT, which in a few left the potential's cell as it was.", "In our tests the cohesive energies of 22 transition metals missed by 0.4 eV per atom on average, and a compound carries its elements' errors in proportion.", "The states at the Fermi level are averaged over about 0.1 eV.", "A label such as Ge1 counts that element's sites, in the structure's order.", "The formation energy is relative to bcc Ba, fcc Ca, fcc Cu and diamond Ge.", "Our list of phases has no other structure of this formula, so none was compared."], "structure": {"cell": {"a": 8.496, "b": 9.44, "c": 14.525}, "sites": [["Ba", "8h", 0, 0.2454, 0], ["Ca", "8f", 0.25, 0.25, 0.25], ["Cu", "8i", 0, 0, 0.333], ["Ge", "8i", 0, 0, 0.1739], ["Ge", "16n", 0.2452, 0, 0.4116]], "relaxed_in": "r²SCAN", "before_relaxation": {"source": "a calculated one from the Open Quantum Materials Database", "space_group": "Fmmm", "cell": {"a": 8.614, "b": 9.378, "c": 14.746}, "sites": [["Ba", "8h", 0, 0.2451, 0], ["Ca", "8f", 0.25, 0.25, 0.25], ["Cu", "8i", 0, 0, 0.3314], ["Ge", "8i", 0, 0, 0.1725], ["Ge", "16n", 0.2439, 0, 0.4118]]}}, "values": {"formation_energy_eV_per_atom": -0.581, "energy_above_hull_meV_per_atom": 16, "cohesive_energy_eV_per_atom": 3.86, "band_gap_eV": 0.0, "states_at_fermi_level_per_eV_per_atom": 0.15, "unenhanced_sommerfeld_coefficient_mJ_per_K2_per_mol_of_atoms": 0.36, "density_g_per_cm3": 5.23, "volume_Å3_per_atom": 24.27, "magnetic_order": "none", "dimensions_of_bonding": 3, "is_polar": false, "nearest_neighbours_Å": {"Cu–Ge": 2.31, "Ca–Ge": 3.33, "Ba–Cu": 3.41}, "neighbours": {"Ba": "2 Cu at 3.41 Å and 10 Ge (4 at 3.42 and 6 at 3.43 Å)", "Ca": "8 Ge (4 at 3.33 and 4 at 3.36 Å) and 4 Cu at 3.40 Å", "Cu": "3 Ge (1 at 2.31 and 2 at 2.38 Å), 4 Ca at 3.40 Å and 2 Ba at 3.41 Å", "Ge1": "1 Cu at 2.31 Å, 2 Ge at 2.50 Å, 4 Ca at 3.36 Å and 2 Ba at 3.43 Å", "Ge2": "1 Cu at 2.38 Å, 2 Ge at 2.50 and 2.57 Å, 2 Ca at 3.33 Å and 4 Ba (2 at 3.42 and 2 at 3.43 Å)"}, "lowest_mixture_of_other_formulas": [{"formula": "Ba2CuGe3", "space_group": "Fmmm", "share_of_atoms": 0.5, "formation_energy_eV_per_atom": -0.602, "structure_is_from": "OQMD"}, {"formula": "Ca2CuGe3", "space_group": "Fmmm", "share_of_atoms": 0.5, "formation_energy_eV_per_atom": -0.593, "structure_is_from": "Alexandria"}], "energy_above_that_mixture_meV_per_atom": 16}, "notes_on_the_results": {"notes": ["No moments survive from a start with parallel spins.", "Its electrons could fill whole bands, but these overlap the next by at least 0.71 eV."]}, "run_times": {"relaxation_and_ground_state": ["The learned potential PET-MAD, first guess at the structure, which DFT may not use (12 atoms): 14 s on 4 vCPUs (AMD EPYC).", "r²SCAN single point, 3 runs (12 atoms): from 14 s (128 k-points, light settings) to 23 s (128 k-points, spin-polarised, light settings) on 4 vCPUs (AMD EPYC), summing to 52 s.", "r²SCAN single point (12 atoms, 360 k-points): 14 s on 16 vCPUs (AMD EPYC).", "r²SCAN relaxation (12 atoms, 147 k-points, 5 steps): 18 s on 16 vCPUs (AMD EPYC).", "r²SCAN single point with band energies (12 atoms, 144 k-points, bands at 137 k-points): 20 s on 16 vCPUs (AMD EPYC).", "Together these used 18 vCPU-minutes."]}}